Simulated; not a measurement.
{"formula": "CsTmCdTe3", "space_group": "Cmcm", "property": "relaxed structure and ground state", "method": {"name": "BEEF-vdW", "program": "VASP 6.6.1", "in_general": "The crystal is relaxed with density functional theory in VASP, a plane-wave PAW code, using BEEF-vdW, a nonlocal van der Waals functional that was trained on molecules, solids and surfaces, with spin. DFT starts from a learned potential's guess (PET-MAD or PET-OMat) where that lies near the starting structure, and from the starting structure too where the guess goes far. A few collinear magnetic orders are tried wherever a moment survives, and the relaxation keeps the starting symmetry unless such an order lowers it. All this is at 0 K, for perfectly ordered crystals, without zero-point energy, spin–orbit coupling or a Hubbard U. VASP gives the energies, forces and stresses, and our own optimiser moves the atoms and the cell, with the stress corrected for the finite cutoff.", "caveats": ["Tm's empty 4f level may really lie below the conduction band, and narrow the gap.", "Holding 4f in the core can leave false steps in formation energy against La and Lu, which keep it in the valence. We haven't measured them in BEEF-vdW. A frozen 4f shell overstates the lanthanides' contraction. In our r²SCAN tests against measured cells, insulators' volumes were typically 2% too large with Pr or Nd and 1 to 2% too small with Dy to Tm, against 0.5% too large with Y, La or Lu.", "Spin–orbit coupling, which is left out, may narrow this gap. In our tests on 257 tellurides, pooled over methods from PBE and r²SCAN to hybrids and G₀W₀, it took 0.2 eV off the gap in the median, and up to 0.6.", "Our PAW files hold the 4f electrons of Tm in the core, as those of a trivalent ion, so its 4f moments and levels are left out unless a method treats that shell by name."]}, "notes": ["Tm is calculated as trivalent, with its 4f electrons held in the core, so their moment and levels are left out."], "values": {"volume_Å3_per_atom": 39.29, "density_g_per_cm3": 5.61, "formation_energy_eV_per_atom": -1.079, "band_gap_eV": 1.64, "least_direct_gap_eV": 1.64, "magnetic_order_without_4f_moments": "none"}, "structure": {"cell": {"a": 4.543, "b": 17.439, "c": 11.904}, "sites": [["Cs", "4c", 0, 0.25, 0.25], ["Tm", "4a", 0, 0, 0], ["Cd", "4c", 0, 0.5394, 0.25], ["Te", "4c", 0, 0.9365, 0.25], ["Te", "8f", 0, 0.3809, 0.543]], "relaxed_in": "BEEF-vdW", "starting_structure": "a measured one from the Crystallography Open Database", "before_relaxation": {"space_group": "Cmcm", "cell": {"a": 4.457, "b": 16.824, "c": 11.696}, "sites": [["Cs", "4c", 0, 0.2519, 0.25], ["Tm", "4a", 0, 0, 0], ["Cd", "4c", 0, 0.5409, 0.25], ["Te", "4c", 0, 0.9363, 0.25], ["Te", "8f", 0, 0.3774, 0.5439]]}}, "measured": ["Measured at an unlisted temperature: a = 4.457 Å, b = 16.824 Å and c = 11.696 Å (Liu et al., Inorganic Chemistry, 2008; COD 4304180). The relaxed volume is 7.5% larger. In the measured cell, the relaxed fractional coordinates put every atom within 0.06 Å of its measured place."], "notes_on_the_results": {"notes": ["Relaxed CsTmCdTe₃: space group Cmcm, 12 atoms in the primitive cell, 39.29 Å³ per atom, 5.61 g/cm³", "Neighbours: Cs has 8 Te (2 at 3.97, 4 at 4.05 and 2 at 4.17 Å). Tm has 6 Te (4 at 3.12 and 2 at 3.18 Å) [TmTe₆ octahedron, angles 86 to 94°]. Cd has 4 Te (2 at 2.83 and 2 at 2.90 Å) [CdTe₄ tetrahedron, angles 103 to 121°]. Te1 has 2 Cd at 2.90 Å, 2 Tm at 3.18 Å and 2 Cs at 3.97 Å. Te2 has 1 Cd at 2.83 Å, 2 Tm at 3.12 Å and 3 Cs (2 at 4.05 and 1 at 4.17 Å). The shortest Tm–Cd distance is 3.81 Å.", "Formation energy: −1.079 eV per atom, from bcc Cs (space group Im-3m), hcp Tm (space group P6_3/mmc), hcp Cd (space group P6_3/mmc) and trigonal Te (space group P3_121).", "Holding 4f in the core can leave false steps in formation energy against La and Lu, which keep it in the valence. We haven't measured them in BEEF-vdW. A frozen 4f shell overstates the lanthanides' contraction. In our r²SCAN tests against measured cells, insulators' volumes were typically 2% too large with Pr or Nd and 1 to 2% too small with Dy to Tm, against 0.5% too large with Y, La or Lu. Tm's empty 4f level may really lie below the conduction band, and narrow the gap.", "Magnetism: no moments survive from a start with parallel spins. Tm's 4f moment is left out, since its 4f electrons are held in the core.", "Band gap (BEEF-vdW): 1.64 eV, direct, at Γ. Spin–orbit coupling, which is left out, may narrow this gap. In our tests on 257 tellurides, pooled over methods from PBE and r²SCAN to hybrids and G₀W₀, it took 0.2 eV off the gap in the median, and up to 0.6."]}, "run_times": {"this_calculation": ["VASP, BEEF-vdW single point (12 atoms, 12 k-points, spin-polarised, light settings): 75 s on 16 vCPUs (AMD EPYC).", "The learned potential PET-OMat, finite-difference Hessian to precondition DFT's relaxation, 2 runs (12 atoms): 9 s each on 4 vCPUs (AMD EPYC).", "VASP, BEEF-vdW relaxation, 2 runs (12 atoms): 4.7 min (12 k-points, 4 steps) and 5.4 min (81 k-points, 3 steps) on 16 vCPUs.", "VASP, BEEF-vdW single point with band energies (12 atoms, 24 k-points, bands at 52 k-points): 4.6 min on 16 vCPUs (AMD EPYC).", "Together these used 4.3 vCPU-hours."]}}